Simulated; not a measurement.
{"formula": "TlScS2", "space_group": "R-3m", "property": "relaxed structure and formation energy", "method": {"name": "r²SCAN", "program": "our DFT code", "known_error": "On compounds other than oxides and halides in our tests, it missed measured formation enthalpies by 0.06 eV per atom and volumes by 1.6% on average. Its competing phases and elements may have used any of our builds. Put on one zero, their energies agreed within 0.13 meV per atom in nine of ten, but about one magnetic run in fifty ended in another state."}, "notes": ["A learned potential took the relaxation's first steps, and DFT finished it. No distortion of lower symmetry was looked for, except any that an order of spins or orbitals brings, so the crystal may be unstable against one.", "The values with spin–orbit coupling rest on a further run, with no atom moved. All the others leave it out. In our tests on six compounds, our DFT code and VASP differed by 0.01 eV per atom on average in the coupling's effect on the formation energy.", "The hull is built from a list of measured and predicted phases of these elements, in the same method. Most of those were relaxed by a learned potential and then loosely by DFT, which in a few left the potential's cell as it was.", "In our tests the cohesive energies of 22 transition metals missed by 0.4 eV per atom on average, and a compound carries its elements' errors in proportion.", "Without spin–orbit coupling, which lowers free atoms of Tl, Pb, Bi and Po, the cohesive energy is too high.", "The formation energy is relative to hcp Tl, hcp Sc (ferromagnetic in r²SCAN, unlike the real metal; the moments lower that metal by about 40 meV per Sc atom) and orthorhombic S₈.", "With spin–orbit coupling a gap in r²SCAN is usually too narrow, so it needn't be nearer the real one than the gap without."], "caution": "Some of these results are doubtful; see the notes after them.", "structure": {"cell": {"a": 3.794, "c": 22.403}, "sites": [["Tl", "3a", 0, 0, 0], ["Sc", "3b", 0, 0, 0.5], ["S", "6c", 0, 0, 0.2296]], "relaxed_in": "r²SCAN", "before_relaxation": {"source": "a calculated one from the Alexandria database", "space_group": "R-3m", "cell": {"a": 3.809, "c": 22.44}, "sites": [["Tl", "3a", 0, 0, 0], ["Sc", "3b", 0, 0, 0.5], ["S", "6c", 0, 0, 0.2295]]}}, "values": {"formation_energy_eV_per_atom": -1.592, "energy_above_hull_meV_per_atom": 0, "cohesive_energy_eV_per_atom": 4.6, "band_gap_eV": 1.07, "gap_is_direct": false, "least_direct_gap_eV": 1.91, "density_g_per_cm3": 5.59, "volume_Å3_per_atom": 23.28, "magnetic_order": "none", "formation_energy_with_spin_orbit_eV_per_atom": -1.553, "band_gap_with_spin_orbit_eV": 0.94, "least_direct_gap_with_spin_orbit_eV": 1.89, "dimensions_of_bonding": 3, "is_polar": false, "nearest_neighbours_Å": {"Sc–S": 2.6, "Tl–S": 3.19}, "neighbours": {"Tl": "6 S at 3.19 Å and 6 Tl at 3.79 Å", "Sc": "6 S at 2.60 Å [ScS₆ octahedron, angles 87 to 93°]", "S": "3 Sc at 2.60 Å and 3 Tl at 3.19 Å"}, "shortest_distances_of_other_pairs_Å": {"Sc–Sc": 3.79}, "lowest_mixture_of_other_formulas": [{"formula": "TlSc3S5", "space_group": "Pnma", "share_of_atoms": 0.562, "formation_energy_eV_per_atom": -1.936, "structure_is_by_analogy": true}, {"formula": "Tl3ScS3", "space_group": "P2_1/m", "share_of_atoms": 0.438, "formation_energy_eV_per_atom": -1.109, "structure_is_from": "Alexandria"}], "energy_above_that_mixture_meV_per_atom": -18}, "measured": ["Measured on ScTlS2 (P63/mmc): band gap 1.51 eV (optical)."], "notes_on_the_results": {"notes": ["Through its 6 S, Tl shares edges with 6 Tl and 6 Sc, and corners with 6 Sc. Through its 6 S, Sc shares edges with 6 Tl and 6 Sc, and corners with 6 Tl.", "Another structure of this formula, one from the Materials Project in space group P6_3/mmc, lies 2 meV per atom below the crystal, which counts as a tie, and has nearly the same volume.", "The relaxed crystal is itself among the listed phases, one built by analogy with a form of TlLuS₂.", "No moments survive from a start with parallel spins.", "The band gap is indirect, from the zone-boundary point k = (0, 0, 1.5) to the zone-boundary point k = (0, 0.5, 1). The least direct gap lies at the zone-boundary point k = (0, 0, 1.5). Here k is in the reciprocal axes of the conventional cell.", "Without spin–orbit coupling, a narrow gap in r²SCAN of a compound of Sb, Te, Hg or Tl can be too wide as well as too narrow."]}, "run_times": {"relaxation_and_ground_state": ["The learned potential PET-MAD, first guess at the structure, which DFT may not use (4 atoms): 16 s on 4 vCPUs (AMD EPYC).", "Our DFT code, r²SCAN single point, 2 runs (4 atoms): 5 s (64 k-points) and 6 s (100 k-points, spin-polarised) on 4 vCPUs (Intel Xeon).", "Our DFT code, r²SCAN relaxation, 2 runs (4 atoms): 7 s (100 k-points, 5 steps) and 10 s (400 k-points, 2 steps) on 4 vCPUs (Intel Xeon).", "Our DFT code, r²SCAN single point with band energies, 3 runs (4 atoms, 100 k-points): from 6 s (bands at 20 k-points) to 7 s (bands at 80 k-points) on 4 vCPUs (Intel Xeon), summing to 19 s.", "Our DFT code, r²SCAN+SOC single point with band energies (4 atoms, 64 k-points, bands at 9 k-points): 7 s on 4 vCPUs (Intel Xeon).", "Our DFT code, r²SCAN+SOC single point with band energies (4 atoms, 64 k-points, with a search for the band edges over many further k-points): 4 s on 16 vCPUs (Intel Xeon).", "Together these used 5.7 vCPU-minutes."]}}